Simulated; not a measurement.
{"formula": "Mg5Au6In", "space_group": "Immm", "property": "electric field gradients and quadrupole couplings", "method": {"name": "r²SCAN", "program": "dft", "known_error": "These runs use's own PAW data, which differ from the ground state's."}, "notes": ["The gradients are for atoms at rest. Vzz is the tensor's principal value of largest size. A coupling is the size of eQVzz/h, for the isotope's tabulated quadrupole moment Q (Stone, IAEA, INDC(NDS)-0833, 2021). A site's number counts its element's sites in the structure's order.", "Spin–orbit coupling is left out, which can move the gradients at and beside Au and In. In our tests it moved some heavy elements' by next to nothing, and Bi's in Bi₂Se₃ by over half."], "caution": "Some of these results are doubtful; see the notes after them.", "values": {"sites": {"Mg1": {"Vzz_1e21_V_per_m2": -0.71, "asymmetry": 0.77, "isotope": "25Mg", "quadrupole_coupling_size_MHz": 3.41, "highest_NQR_line_MHz": 0.937}, "Mg2": {"Vzz_1e21_V_per_m2": 0.33, "asymmetry": 0.55, "isotope": "25Mg", "quadrupole_coupling_size_MHz": 1.58, "highest_NQR_line_MHz": 0.449}, "Mg3": {"Vzz_1e21_V_per_m2": -0.03}, "Au1": {"Vzz_1e21_V_per_m2": 3.19, "asymmetry": 0.54, "Vzz_axis": "along c", "isotope": "197Au", "quadrupole_coupling_size_MHz": 42.3, "highest_NQR_line_MHz": 22.1}, "Au2": {"Vzz_1e21_V_per_m2": 1.82, "asymmetry": 0.35, "Vzz_axis": "at 76° to its shortest bond (to Mg)", "isotope": "197Au", "quadrupole_coupling_size_MHz": 24.1, "highest_NQR_line_MHz": 12.3}, "In": {"Vzz_1e21_V_per_m2": null}}}, "structure": {"cell": {"a": 4.625, "b": 6.688, "c": 13.869}, "sites": [["Mg", "2a", 0, 0, 0], ["Mg", "4i", 0, 0, 0.3359], ["Mg", "4j", 0.5, 0, 0.1683], ["Au", "4h", 0, 0.2654, 0.5], ["Au", "8l", 0, 0.242, 0.1714], ["In", "2d", 0.5, 0, 0.5]], "relaxed_in": "r²SCAN", "starting_structure": "a calculated one from the Alexandria database"}, "ground_state": {"method": "r²SCAN", "program": "dft", "energy_above_hull_meV_per_atom": 6, "magnetic_order": "none"}, "notes_on_the_results": {"notes": ["In 10²¹ V/m², Vzz comes out as +1.16 (asymmetry 0.96) at In. That isn't given as a value, since it changes much with the k-points.", "At Au1, a coarser mesh of k-points changes the gradient by 12%.", "At Au2, a coarser mesh of k-points changes the gradient by 25%.", "By Löwdin's projections in the DFT code, Au1's d orbitals hold 9.79 electrons, and dxy + dx²−y² − (dxz + dyz)/2 − dz² is −0.02, with z along the axis of Vzz; Au2's d orbitals hold 9.81 electrons, and dxy + dx²−y² − (dxz + dyz)/2 − dz² is −0.01, with z along the axis of Vzz. These counts move charge from anions to cations, so they compare only between sites with like neighbours, and to about 0.03 electron. A positive imbalance makes Vzz more positive, but uneven p orbitals, which aren't counted, often outweigh it.", "The gradient at Au1 and Au2 is less sure than the known error says. Those of linear gold(I) were 11 to 38% too small, and those of square-planar gold(III) up to 1.9 mm/s off, most of all where the measured one is near zero.", "At Mg1, Mg2 and Mg3, a coarser mesh of k-points may change the gradient by up to a quarter, or by 0.04 × 10²¹ V/m² where it is small.", "At Mg3 the asymmetry comes out as 0.22, and 25Mg's coupling and highest NQR line as 0.128 and 0.038 MHz. Only Vzz is given as a value, and it shows only that the gradient is near zero, since in a metal so small a one may be mostly the k-mesh's noise.", "Where the asymmetry is near 1, Vzz's sign and axis say little."]}, "run_times": {"this_property": ["r²SCAN single point with electric field gradients (12 atoms, 960 k-points): 2.1 min on 4 vCPUs (Intel Xeon).", "r²SCAN single point with electric field gradients on a coarser k-mesh as a check (12 atoms, 432 k-points): 33 s on 4 vCPUs (Intel Xeon).", "r²SCAN single point (12 atoms, 432 k-points): 14 s on 16 vCPUs (AMD EPYC).", "Together these used 15 vCPU-minutes."]}}